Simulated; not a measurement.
{"formula": "LaAlO3", "space_group": "R-3c", "property": "the elastic constants, and the bulk, shear and Young's moduli", "method": {"name": "small strains, starting from the crystal as relaxed in r²SCAN", "program": "our DFT code", "run_in": "r²SCAN", "as_run": ["Our DFT code strained the relaxed crystal, in r²SCAN."], "in_general": "The cell is strained slightly along each independent direction, its atoms are relaxed, and the elastic constants are read from the stresses, in the ground state's own method and magnetic order. The moduli are Hill's means for a dense polycrystal at 0 K. They say how a perfect crystal gives at first, and nothing of when it yields or breaks. Our DFT code, VASP or ABINIT gives the forces and stresses, and our own scripts fit the constants to them. Outside our DFT code they also relax the atoms, and they correct VASP's stress for its cutoff."}, "notes": ["Our DFT code strained the relaxed crystal, in r²SCAN."], "caution": "Some of these results are doubtful; see the notes after them.", "structure": {"cell": {"a": 5.368, "c": 13.11}, "sites": [["La", "6a", 0, 0, 0.25], ["Al", "6b", 0, 0, 0], ["O", "18e", 0.4704, 0, 0.25]], "relaxed_in": "r²SCAN", "starting_structure": "a measured one from the Crystallography Open Database"}, "values": {"bulk_modulus_in_GPa": null, "shear_modulus_in_GPa": null, "Young's_modulus_in_GPa": null}, "notes_on_the_results": {"notes": ["Stiffness: a strain of about 1% moves atoms by up to 0.15 Å, too far for the stresses to be taken as linear in it, so there are no reliable elastic constants. The crystal is very soft along that motion, or unstable. Atoms of the site O move furthest, one of them roughly along [21−1], under the strain ε₃ = +1%, ε₄ = +0.8%, ε₅ = −1.3% (x along a and y in the plane of a and b).", "A linear fit to the stresses all the same gives, in GPa, C₁₁ = 354, C₁₂ = 138, C₁₃ = 104, C₃₃ = 405, C₄₄ = 123, C₁₄ = 52.8 (atoms relaxed under strains of about 1%, x along a and y in the plane of a and b). Hill's mean of those gives a bulk modulus of 201 GPa and a shear modulus of 110 GPa. These numbers may be far off, and don't count as results."]}, "run_times": {"this_calculation": ["Our DFT code, r²SCAN relaxation in a fixed cell for the elastic constants, 3 runs (10 atoms, 6×6×6 k-mesh): from 13 s (5 steps) to 24 s (9 steps) on 16 vCPUs, summing to 52 s.", "Our DFT code, r²SCAN relaxation in a fixed cell for the elastic constants (10 atoms, 6×6×6 k-mesh, 8 steps): 44 s on 4 vCPUs (Intel Xeon 6975P-C).", "Together these used 17 vCPU-minutes."]}}